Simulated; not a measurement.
{"material": "RuB₂ on SiGe(110)", "family": "metallic compounds on silicon and germanium", "design": {"semiconductor": "SiGe", "face": "(110)", "contact": "RuB2"}, "name": "RuB₂ on SiGe(110)", "semiconductor": "SiGe", "semiconductor_face": "(110)", "contact": "RuB2", "contact_structure": "relaxed from COD 1510818", "contact_space_group": "Pmmn", "spin": "none, so any magnetic order is left out", "terminating_element": null, "segregated_element": null, "method": "Periodic cells of alternating semiconductor and contact, each with two interfaces and its own orientation of the contact, which takes the strain. The learned potential PET-MAD chose each cell's endings and arrangement. Our DFT code then relaxed all but the semiconductor's middle in r²SCAN (PAW, 480 eV). A barrier joins r²SCAN's Fermi level to the bulk's HSE06 band edges through the electrostatic potential in that middle, with spin–orbit coupling in the valence edge. It and the interface energy are means of the cell's two interfaces. The interface energy is against the bulk semiconductor and the strained contact, whose strain energy is the learned potential's, at the chemical potentials given, which are in the middle of any range that is left free, and against the pure element for any added atoms. That with no reservoir has each cell at the potentials that favour it least, of those that the two crystals allow. A relaxation has settled once its forces are under 0.12 eV/Å and the next step promises under 0.03 eV, or once they are under 0.35 eV/Å and two steps have gained under 0.03 eV.", "check_against_measurements": {"summary": "This method failed its comparison with measurements on such contacts. Against published barriers of 12 compound contacts on Si and Ge, half of them sputtered nitrides and most with one reading, it was 0.30 eV off (root mean square). The difference between two contacts was 0.36 eV off, which is worse than the 0.26 eV of predicting none, and had the right sign in only 7 of 18 pairs that differ by 0.2 eV or more. Three of the nitrides, including the worst miss, had an amorphous layer at the interface, which the calculation lacks, but it fails without them too. SiGe and interface energies are unchecked. So these values are this method's, and aren't known to be a real contact's.", "properties": {}}, "notes": ["every interface is clean and at 0 K; the search lets the outer 3 to 4 Å of each crystal mix, which for a reactive metal can take up most or all of the contact, as that may be only 11 Å thick", "the search is short and can miss the lowest arrangement, and the barriers have no image lowering or band bending", "the k-mesh is shifted to leave out the zone's centre, so states at a band's very edge aren't sampled; a negative barrier means that the Fermi level lies in the band, and its size is rough", "VASP supplied the band edges' small steps from the k-mesh to the true extrema, and the spin–orbit shift", "SiGe is an ordered crystal, which stands for the alloy with equal parts"], "caution": "Some of these results are doubtful; see the notes after them.", "electron_barrier_eV": 0.82, "hole_barrier_eV": 0.22, "hse06_band_gap_eV": 1.03, "interface_energy_J_per_m2": 1.03, "interface_energy_with_no_reservoir_J_per_m2": 1.39, "values_are": "means over the cells", "cells_without_a_result": 0, "barrier_standard_error_eV": 0.1, "barrier_standard_error_is": "from the 0.14 eV by which such a contact's cells usually scatter", "chemical_potentials_against_the_elements_eV": {"Si": 0.01, "Ge": 0.01, "Ru": -0.47, "B": -0.23}, "cells": [{"contact_face": "(110)", "contact_strains_percent": [1.6, -2.9], "area_angstrom2": 43.5, "formula": "B40Ge25Ru24Si27", "electron_barrier_eV": 0.91, "hole_barrier_eV": 0.12, "interface_energy_J_per_m2": 0.88, "k_mesh": [4, 4, 1], "largest_force_eV_per_angstrom": 0.068, "relaxation_settled": true, "thickest_mixed_layer_angstrom": 0.0, "contact_atoms": 64, "contact_atoms_over_3.6_angstrom_from_the_semiconductors": 40, "structure_from_the_learned_potential": {"lattice_angstrom": [[3.921, 5.545, 0.0], [-3.921, 5.545, 0.0], [-1.974, -1.994, 38.726]], "species": ["B", "B", "B", "B", "Ru", "Ru", "Ru", "Ru", "B", "B", "B", "B", "B", "B", "B", "B", "Ru", "Ru", "Ru", "Ru", "Si", "Si", "Ge", "Ge", "Ge", "Ge", "Si", "Si", "Si", "Si", "Ge", "Ge", "Si", "Si", "Ge", "Ge", "Si", "Si", "Ge", "Ge", "Si", "Si", "Ge", "Ge", "Si", "Si", "Ge", "Ge", "Si", "Si", "Ge", "Ge", "Si", "Si", "Ge", "Ge", "Si", "Si", "Ge", "Ge", "Ge", "Ge", "Si", "Si", "Si", "Ge", "Ge", "Si", "Ge", "Si", "Si", "Si", "Ru", "Ru", "Ru", "Ru", "B", "B", "B", "B", "B", "B", "B", "B", "Ru", "Ru", "Ru", "Ru", "B", "B", "B", "B", "B", "B", "B", "B", "Ru", "Ru", "Ru", "Ru", "B", "B", "B", "B", "B", "B", "B", "B", "Ru", "Ru", "Ru", "Ru", "B", "B", "B", "B"], "cartesian_positions_angstrom": [[-2.387, 7.516, -16.193], [1.534, 7.516, -16.194], [0.471, 10.284, -16.191], [0.471, 4.739, -16.191], [2.383, 3.93, -15.747], [-1.538, 3.93, -15.748], [-0.377, 1.176, -15.739], [-0.377, 6.721, -15.74], [1.515, 5.921, -15.204], [-2.405, 5.921, -15.203], [0.488, 8.699, -15.181], [0.488, 3.154, -15.18], [0.434, 0.807, -13.707], [0.433, 6.352, -13.707], [-2.325, 3.567, -13.703], [1.596, 3.567, -13.703], [2.361, 5.504, -13.356], [-1.56, 5.504, -13.356], [-0.336, 2.73, -13.297], [-0.336, 8.274, -13.297], [1.614, 7.459, -12.166], [-2.306, 7.458, -12.166], [0.392, 10.229, -11.987], [0.392, 4.684, -11.987], [1.955, 6.938, -9.799], [-1.966, 6.938, -9.799], [0.024, 5.561, -9.759], [0.024, 11.105, -9.759], [1.963, 8.326, -7.862], [-1.958, 8.326, -7.863], [0.002, 4.148, -7.833], [0.002, 9.692, -7.833], [-3.92, 5.548, -5.881], [0.001, 5.548, -5.881], [-1.958, 6.936, -5.892], [1.963, 6.936, -5.892], [-1.96, 8.317, -3.921], [-1.96, 2.772, -3.921], [0.0, 9.703, -3.921], [0.0, 4.158, -3.921], [0.0, 0.0, -1.96], [0.0, 5.545, -1.96], [-1.96, 6.931, -1.96], [1.96, 6.931, -1.96], [-1.96, 8.317, 0.0], [-1.96, 2.772, 0.0], [0.0, 9.703, 0.0], [0.0, 4.158, 0.0], [-3.921, 5.545, 1.96], [0.0, 5.545, 1.96], [-1.96, 6.931, 1.96], [1.96, 6.931, 1.96], [1.96, 2.772, 3.921], [-1.96, 2.772, 3.921], [0.0, 9.703, 3.921], [0.0, 4.158, 3.921], [-3.924, 5.536, 5.897], [-0.003, 5.551, 5.873], [-1.965, 6.932, 5.89], [1.962, 6.932, 5.887], [-0.001, 4.146, 7.816], [-0.005, 9.686, 7.866], [1.958, 8.324, 7.853], [-1.971, 8.32, 7.86], [-0.013, 5.596, 9.704], [1.996, 6.941, 9.794], [-1.962, 6.934, 9.803], [-0.025, 11.07, 9.828], [-0.334, 4.834, 11.949], [-0.367, 10.403, 12.086], [-1.55, 7.654, 12.118], [2.353, 7.652, 12.119], [-2.324, 4.053, 13.266], [1.603, 4.042, 13.271], [0.382, 1.282, 13.293], [0.383, 6.843, 13.308], [2.373, 5.983, 13.613], [-1.541, 5.99, 13.63], [-0.38, 8.776, 13.659], [-0.395, 3.2, 13.674], [-1.482, 3.634, 15.141], [-0.449, 0.861, 15.144], [2.441, 3.631, 15.148], [-0.45, 6.403, 15.147], [1.579, 5.613, 15.689], [-2.343, 5.613, 15.695], [0.416, 2.852, 15.705], [0.415, 8.399, 15.709], [2.423, 7.584, 16.141], [-0.433, 10.361, 16.145], [-1.496, 7.585, 16.144], [-0.432, 4.816, 16.144], [-1.5, 5.193, 17.632], [2.42, 5.193, 17.631], [-0.436, 2.423, 17.633], [-0.436, 7.967, 17.636], [-2.343, 7.169, 18.115], [1.578, 7.168, 18.113], [0.407, 4.401, 18.119], [0.407, 9.946, 18.121], [-1.502, 3.598, 18.598], [2.419, 3.598, 18.6], [-0.435, 6.37, 18.6], [-0.435, 0.826, 18.6], [-1.504, 6.737, 20.079], [2.416, 6.737, 20.078], [-0.436, 3.966, 20.08], [-0.436, 9.511, 20.081], [1.575, 3.167, 20.563], [1.575, 8.711, 20.562], [0.404, 5.939, 20.56], [-3.516, 5.94, 20.561], [-1.503, 5.143, 21.045], [2.418, 5.143, 21.045], [-0.439, 7.913, 21.047], [-0.439, 2.369, 21.047]]}, "structure_relaxed_in_r2scan": {"lattice_angstrom": [[3.921, 5.545, 0.0], [-3.921, 5.545, 0.0], [-1.982, -1.994, 38.701]], "species": ["B", "B", "B", "B", "Ru", "Ru", "Ru", "Ru", "B", "B", "B", "B", "B", "B", "B", "B", "Ru", "Ru", "Ru", "Ru", "Si", "Si", "Ge", "Ge", "Ge", "Ge", "Si", "Si", "Si", "Si", "Ge", "Ge", "Si", "Si", "Ge", "Ge", "Si", "Si", "Ge", "Ge", "Si", "Si", "Ge", "Ge", "Si", "Si", "Ge", "Ge", "Si", "Si", "Ge", "Ge", "Si", "Si", "Ge", "Ge", "Si", "Si", "Ge", "Ge", "Ge", "Ge", "Si", "Si", "Si", "Ge", "Ge", "Si", "Ge", "Si", "Si", "Si", "Ru", "Ru", "Ru", "Ru", "B", "B", "B", "B", "B", "B", "B", "B", "Ru", "Ru", "Ru", "Ru", "B", "B", "B", "B", "B", "B", "B", "B", "Ru", "Ru", "Ru", "Ru", "B", "B", "B", "B", "B", "B", "B", "B", "Ru", "Ru", "Ru", "Ru", "B", "B", "B", "B"], "cartesian_positions_angstrom": [[-2.365, 7.524, -16.172], [1.555, 7.523, -16.172], [0.497, 10.295, -16.173], [0.497, 4.75, -16.173], [2.411, 3.942, -15.739], [-1.51, 3.942, -15.739], [-0.36, 1.172, -15.741], [-0.361, 6.717, -15.741], [1.543, 5.942, -15.18], [-2.378, 5.942, -15.18], [0.511, 8.719, -15.182], [0.511, 3.174, -15.182], [0.487, 0.795, -13.698], [0.487, 6.34, -13.698], [-2.343, 3.573, -13.688], [1.578, 3.573, -13.688], [2.437, 5.507, -13.349], [-1.483, 5.507, -13.348], [-0.37, 2.721, -13.33], [-0.37, 8.265, -13.33], [1.589, 7.452, -12.142], [-2.332, 7.452, -12.142], [0.44, 10.18, -11.944], [0.44, 4.636, -11.944], [1.927, 6.947, -9.784], [-1.994, 6.947, -9.784], [-0.0, 5.555, -9.728], [-0.0, 11.099, -9.728], [1.938, 8.325, -7.836], [-1.982, 8.325, -7.836], [-0.023, 4.141, -7.815], [-0.023, 9.686, -7.815], [-3.931, 5.543, -5.876], [-0.01, 5.543, -5.876], [-1.972, 6.933, -5.884], [1.949, 6.933, -5.884], [-1.96, 8.317, -3.921], [-1.96, 2.772, -3.921], [0.0, 9.703, -3.921], [0.0, 4.158, -3.921], [0.0, 0.0, -1.96], [0.0, 5.545, -1.96], [-1.96, 6.931, -1.96], [1.96, 6.931, -1.96], [-1.96, 8.317, 0.0], [-1.96, 2.772, 0.0], [0.0, 9.703, 0.0], [0.0, 4.158, 0.0], [-3.921, 5.545, 1.96], [0.0, 5.545, 1.96], [-1.96, 6.931, 1.96], [1.96, 6.931, 1.96], [1.96, 2.772, 3.921], [-1.96, 2.772, 3.921], [0.0, 9.703, 3.921], [0.0, 4.158, 3.921], [-3.929, 5.534, 5.889], [-0.008, 5.546, 5.866], [-1.97, 6.93, 5.883], [1.956, 6.93, 5.882], [-0.012, 4.136, 7.79], [-0.014, 9.684, 7.843], [1.948, 8.323, 7.832], [-1.976, 8.321, 7.835], [-0.032, 5.585, 9.665], [1.977, 6.942, 9.775], [-1.982, 6.94, 9.782], [-0.04, 11.058, 9.794], [-0.364, 4.861, 11.922], [-0.386, 10.434, 12.063], [-1.503, 7.695, 12.07], [2.407, 7.7, 12.072], [-2.369, 4.06, 13.281], [1.567, 4.053, 13.273], [0.447, 1.302, 13.292], [0.447, 6.858, 13.3], [2.423, 5.997, 13.617], [-1.497, 6.003, 13.626], [-0.406, 8.781, 13.646], [-0.412, 3.21, 13.671], [-1.467, 3.63, 15.137], [-0.434, 0.853, 15.129], [2.451, 3.627, 15.138], [-0.435, 6.393, 15.127], [1.585, 5.623, 15.685], [-2.336, 5.623, 15.69], [0.435, 2.856, 15.695], [0.433, 8.402, 15.689], [2.44, 7.588, 16.122], [-0.422, 10.364, 16.121], [-1.479, 7.588, 16.123], [-0.42, 4.819, 16.124], [-1.482, 5.196, 17.609], [2.439, 5.196, 17.607], [-0.42, 2.423, 17.61], [-0.42, 7.968, 17.609], [-2.33, 7.176, 18.103], [1.59, 7.177, 18.101], [0.428, 4.409, 18.104], [0.428, 9.952, 18.103], [-1.481, 3.609, 18.586], [2.439, 3.609, 18.586], [-0.421, 6.382, 18.587], [-0.422, 0.837, 18.586], [-1.482, 6.736, 20.065], [2.438, 6.736, 20.064], [-0.423, 3.964, 20.065], [-0.422, 9.509, 20.065], [1.589, 3.165, 20.546], [1.589, 8.708, 20.546], [0.426, 5.942, 20.552], [-3.494, 5.942, 20.55], [-1.484, 5.149, 21.042], [2.438, 5.15, 21.042], [-0.422, 7.923, 21.042], [-0.422, 2.378, 21.042]]}}, {"contact_face": "(110)", "contact_strains_percent": [1.6, -2.9], "area_angstrom2": 65.2, "formula": "B60Ge39Ru36Si41", "electron_barrier_eV": 0.72, "hole_barrier_eV": 0.31, "interface_energy_J_per_m2": 1.19, "k_mesh": [4, 4, 1], "largest_force_eV_per_angstrom": 0.095, "relaxation_settled": true, "thickest_mixed_layer_angstrom": 0.0, "contact_atoms": 96, "contact_atoms_over_3.6_angstrom_from_the_semiconductors": 63, "structure_from_the_learned_potential": {"lattice_angstrom": [[3.921, 5.545, 0.0], [-7.841, 5.545, 0.0], [-1.985, 1.272, 39.053]], "species": ["B", "B", "B", "B", "B", "B", "Ru", "Ru", "Ru", "Ru", "Ru", "Ru", "B", "B", "B", "B", "B", "B", "B", "B", "B", "B", "B", "B", "Ru", "Ru", "Ru", "Ru", "Ru", "Ru", "Si", "Si", "Si", "Ge", "Ge", "Si", "Ge", "Ge", "Ge", "Si", "Si", "Si", "Ge", "Si", "Si", "Ge", "Ge", "Ge", "Si", "Si", "Si", "Si", "Ge", "Ge", "Ge", "Si", "Si", "Si", "Ge", "Ge", "Ge", "Si", "Si", "Si", "Ge", "Ge", "Ge", "Si", "Si", "Si", "Ge", "Ge", "Ge", "Si", "Si", "Si", "Ge", "Ge", "Ge", "Si", "Si", "Si", "Ge", "Ge", "Ge", "Si", "Si", "Si", "Ge", "Ge", "Ge", "Ge", "Si", "Ge", "Ge", "Si", "Si", "Si", "Ge", "Si", "Ge", "Ge", "Si", "Ge", "Ge", "Si", "Ge", "Si", "Si", "Si", "Ru", "Ru", "Ru", "Ru", "Ru", "Ru", "B", "B", "B", "B", "B", "B", "B", "B", "B", "B", "B", "B", "Ru", "Ru", "Ru", "Ru", "Ru", "Ru", "B", "B", "B", "B", "B", "B", "B", "B", "B", "B", "B", "B", "Ru", "Ru", "Ru", "Ru", "Ru", "Ru", "B", "B", "B", "B", "B", "B", "B", "B", "B", "B", "B", "B", "Ru", "Ru", "Ru", "Ru", "Ru", "Ru", "B", "B", "B", "B", "B", "B"], "cartesian_positions_angstrom": [[-2.971, 5.943, -16.405], [-5.243, 4.003, -16.401], [-1.666, 2.236, -16.367], [-0.017, 5.868, -16.364], [1.303, 2.17, -16.363], [-4.301, 9.64, -16.369], [-6.645, 5.536, -15.958], [-4.406, 7.576, -15.934], [-3.08, 3.863, -15.93], [-0.089, 3.71, -15.899], [-1.408, 7.393, -15.903], [2.109, 5.718, -15.893], [-4.472, 5.409, -15.469], [-0.196, 1.646, -15.39], [-2.821, 9.046, -15.379], [0.739, 7.253, -15.358], [-1.52, 5.33, -15.365], [2.061, 3.543, -15.324], [-3.64, 4.679, -14.036], [-0.166, 2.828, -13.944], [-1.579, 6.509, -13.936], [-2.738, 10.183, -13.907], [1.492, 6.38, -13.883], [-5.049, 8.171, -13.853], [-5.176, 6.056, -13.642], [-2.963, 8.093, -13.54], [-0.303, 0.742, -13.513], [0.076, 8.005, -13.445], [1.376, 4.22, -13.387], [-1.655, 4.378, -13.405], [-0.147, 5.929, -12.458], [1.357, 2.02, -12.283], [-1.775, 2.147, -12.253], [-4.195, 9.76, -12.106], [-4.009, 4.706, -11.915], [-1.621, 8.328, -11.669], [-0.125, 3.799, -11.278], [-5.953, 6.891, -9.933], [2.051, 6.882, -9.911], [-3.918, 10.893, -9.878], [-3.885, 5.677, -9.764], [0.018, 5.656, -9.748], [-1.92, 7.031, -9.687], [-5.931, 8.268, -7.916], [-1.921, 2.765, -7.934], [-3.876, 4.182, -7.867], [-3.959, 9.651, -7.839], [0.014, 4.187, -7.814], [-1.939, 8.381, -7.756], [-3.908, 5.551, -5.888], [-7.863, 5.536, -5.898], [0.015, 5.556, -5.863], [-1.944, 6.932, -5.856], [-5.893, 6.92, -5.909], [1.966, 6.957, -5.916], [-1.96, 8.317, -3.921], [-5.881, 8.317, -3.921], [-1.96, 2.772, -3.921], [-3.921, 4.158, -3.921], [-3.921, 9.703, -3.921], [0.0, 4.158, -3.921], [-3.921, 5.545, -1.96], [0.0, 0.0, -1.96], [0.0, 5.545, -1.96], [-1.96, 6.931, -1.96], [-5.881, 6.931, -1.96], [1.96, 6.931, -1.96], [-1.96, 8.317, 0.0], [-5.881, 8.317, 0.0], [-1.96, 2.772, 0.0], [-3.921, 4.158, 0.0], [-3.921, 9.703, 0.0], [0.0, 4.158, 0.0], [-3.921, 5.545, 1.96], [-7.841, 5.545, 1.96], [0.0, 5.545, 1.96], [-1.96, 6.931, 1.96], [-5.881, 6.931, 1.96], [1.96, 6.931, 1.96], [-1.96, 8.317, 3.921], [1.96, 2.772, 3.921], [-1.96, 2.772, 3.921], [-3.921, 4.158, 3.921], [-3.921, 9.703, 3.921], [0.0, 4.158, 3.921], [-3.945, 5.57, 5.818], [-7.826, 5.526, 5.908], [-0.002, 5.551, 5.909], [-1.975, 6.936, 5.914], [-5.894, 6.959, 5.911], [1.98, 6.914, 5.875], [-3.954, 4.091, 7.661], [-1.955, 2.814, 7.784], [-3.92, 9.718, 7.919], [0.019, 4.189, 7.901], [-5.884, 8.354, 7.902], [-1.977, 8.275, 7.938], [-3.944, 5.556, 9.467], [-2.045, 1.526, 9.78], [-0.056, 0.132, 9.816], [-5.853, 6.917, 9.804], [-1.972, 6.819, 9.901], [0.017, 5.418, 10.0], [-4.356, 4.343, 11.396], [-0.864, 3.424, 11.605], [-3.143, 2.42, 11.937], [-3.874, 10.461, 12.082], [-5.559, 7.081, 12.25], [0.98, 5.148, 12.285], [-2.436, 6.961, 12.291], [-2.638, 4.656, 13.293], [-5.655, 4.883, 13.37], [2.502, 6.589, 13.385], [-3.969, 8.398, 13.409], [0.845, 3.065, 13.423], [-0.44, 6.707, 13.512], [-7.132, 6.448, 13.727], [-4.074, 6.272, 13.78], [2.403, 4.48, 13.805], [-0.601, 4.584, 13.826], [-1.876, 8.308, 13.863], [-2.866, 2.641, 13.969], [-6.39, 5.6, 15.251], [2.412, 5.657, 15.269], [-4.115, 7.478, 15.282], [-2.816, 3.815, 15.297], [0.138, 3.731, 15.296], [-1.151, 7.436, 15.343], [0.073, 1.565, 15.8], [-2.525, 8.972, 15.831], [-4.231, 5.439, 15.825], [2.312, 3.599, 15.823], [-1.259, 5.254, 15.841], [1.012, 7.292, 15.885], [-5.628, 6.976, 16.26], [-3.963, 10.596, 16.269], [0.907, 5.125, 16.282], [-2.662, 6.901, 16.297], [-4.313, 3.286, 16.311], [-1.344, 3.196, 16.308], [-0.046, 0.635, 17.757], [-1.353, 4.33, 17.786], [-2.659, 8.03, 17.78], [1.617, 4.25, 17.767], [0.315, 7.949, 17.8], [-4.918, 6.096, 17.761], [-4.082, 9.661, 18.245], [-1.454, 2.269, 18.278], [-2.775, 5.962, 18.26], [-6.306, 7.63, 18.239], [0.226, 5.78, 18.256], [-4.991, 3.939, 18.277], [2.37, 5.65, 18.732], [-2.852, 3.801, 18.757], [-4.165, 7.497, 18.733], [-6.423, 5.566, 18.729], [0.118, 3.717, 18.746], [-1.194, 7.414, 18.75], [-6.432, 6.696, 20.209], [0.101, 4.849, 20.224], [-1.2, 8.546, 20.233], [3.071, 4.762, 20.21], [-2.148, 2.916, 20.237], [-3.458, 6.615, 20.219], [-2.629, 10.169, 20.691], [-0.01, 2.784, 20.713], [-1.317, 6.481, 20.708], [-4.85, 8.148, 20.697], [1.676, 6.295, 20.697], [-3.534, 4.451, 20.719], [-0.095, 0.613, 21.167], [-1.394, 4.322, 21.203], [-2.706, 8.009, 21.195], [-4.962, 6.08, 21.17], [1.565, 4.239, 21.187], [0.264, 7.928, 21.204]]}, "structure_relaxed_in_r2scan": {"lattice_angstrom": [[3.921, 5.545, 0.0], [-7.841, 5.545, 0.0], [-1.96, 1.249, 39.049]], "species": ["B", "B", "B", "B", "B", "B", "Ru", "Ru", "Ru", "Ru", "Ru", "Ru", "B", "B", "B", "B", "B", "B", "B", "B", "B", "B", "B", "B", "Ru", "Ru", "Ru", "Ru", "Ru", "Ru", "Si", "Si", "Si", "Ge", "Ge", "Si", "Ge", "Ge", "Ge", "Si", "Si", "Si", "Ge", "Si", "Si", "Ge", "Ge", "Ge", "Si", "Si", "Si", "Si", "Ge", "Ge", "Ge", "Si", "Si", "Si", "Ge", "Ge", "Ge", "Si", "Si", "Si", "Ge", "Ge", "Ge", "Si", "Si", "Si", "Ge", "Ge", "Ge", "Si", "Si", "Si", "Ge", "Ge", "Ge", "Si", "Si", "Si", "Ge", "Ge", "Ge", "Si", "Si", "Si", "Ge", "Ge", "Ge", "Ge", "Si", "Ge", "Ge", "Si", "Si", "Si", "Ge", "Si", "Ge", "Ge", "Si", "Ge", "Ge", "Si", "Ge", "Si", "Si", "Si", "Ru", "Ru", "Ru", "Ru", "Ru", "Ru", "B", "B", "B", "B", "B", "B", "B", "B", "B", "B", "B", "B", "Ru", "Ru", "Ru", "Ru", "Ru", "Ru", "B", "B", "B", "B", "B", "B", "B", "B", "B", "B", "B", "B", "Ru", "Ru", "Ru", "Ru", "Ru", "Ru", "B", "B", "B", "B", "B", "B", "B", "B", "B", "B", "B", "B", "Ru", "Ru", "Ru", "Ru", "Ru", "Ru", "B", "B", "B", "B", "B", "B"], "cartesian_positions_angstrom": [[-2.984, 5.961, -16.406], [-5.256, 4.025, -16.394], [-1.677, 2.25, -16.357], [-0.034, 5.891, -16.355], [1.288, 2.183, -16.359], [-4.316, 9.66, -16.365], [-6.665, 5.553, -15.96], [-4.427, 7.587, -15.934], [-3.087, 3.876, -15.941], [-0.099, 3.732, -15.905], [-1.438, 7.42, -15.923], [2.086, 5.73, -15.876], [-4.478, 5.419, -15.454], [-0.2, 1.667, -15.377], [-2.84, 9.065, -15.38], [0.712, 7.282, -15.351], [-1.54, 5.352, -15.353], [2.056, 3.561, -15.328], [-3.612, 4.744, -14.013], [-0.167, 2.823, -13.927], [-1.586, 6.536, -13.937], [-2.762, 10.173, -13.881], [1.507, 6.441, -13.872], [-5.079, 8.194, -13.854], [-5.19, 6.066, -13.642], [-2.999, 8.067, -13.549], [-0.3, 0.736, -13.504], [0.113, 8.057, -13.426], [1.37, 4.278, -13.39], [-1.607, 4.374, -13.402], [-0.16, 5.982, -12.483], [1.329, 2.05, -12.281], [-1.736, 2.161, -12.222], [-4.224, 9.722, -12.1], [-4.143, 4.688, -11.897], [-1.644, 8.246, -11.68], [-0.126, 3.887, -11.286], [-5.932, 6.904, -9.949], [2.044, 6.884, -9.897], [-3.916, 10.899, -9.904], [-3.87, 5.639, -9.75], [0.028, 5.618, -9.633], [-1.912, 6.993, -9.68], [-5.909, 8.254, -7.9], [-1.925, 2.752, -7.91], [-3.877, 4.171, -7.853], [-3.951, 9.656, -7.855], [0.025, 4.148, -7.756], [-1.943, 8.373, -7.766], [-3.903, 5.542, -5.882], [-7.854, 5.526, -5.901], [0.014, 5.557, -5.842], [-1.947, 6.934, -5.859], [-5.884, 6.911, -5.902], [1.972, 6.944, -5.904], [-1.96, 8.317, -3.921], [-5.881, 8.317, -3.921], [-1.96, 2.772, -3.921], [-3.921, 4.158, -3.921], [-3.921, 9.703, -3.921], [0.0, 4.158, -3.921], [-3.921, 5.545, -1.96], [0.0, 0.0, -1.96], [0.0, 5.545, -1.96], [-1.96, 6.931, -1.96], [-5.881, 6.931, -1.96], [1.96, 6.931, -1.96], [-1.96, 8.317, 0.0], [-5.881, 8.317, 0.0], [-1.96, 2.772, 0.0], [-3.921, 4.158, 0.0], [-3.921, 9.703, 0.0], [0.0, 4.158, 0.0], [-3.921, 5.545, 1.96], [-7.841, 5.545, 1.96], [0.0, 5.545, 1.96], [-1.96, 6.931, 1.96], [-5.881, 6.931, 1.96], [1.96, 6.931, 1.96], [-1.96, 8.317, 3.921], [1.96, 2.772, 3.921], [-1.96, 2.772, 3.921], [-3.921, 4.158, 3.921], [-3.921, 9.703, 3.921], [0.0, 4.158, 3.921], [-3.944, 5.571, 5.816], [-7.824, 5.534, 5.896], [0.002, 5.561, 5.906], [-1.973, 6.935, 5.902], [-5.892, 6.966, 5.913], [1.984, 6.926, 5.877], [-3.948, 4.102, 7.655], [-1.953, 2.835, 7.788], [-3.915, 9.713, 7.883], [0.019, 4.22, 7.913], [-5.889, 8.372, 7.889], [-1.968, 8.284, 7.902], [-3.929, 5.561, 9.469], [-2.017, 1.498, 9.751], [-0.028, 0.118, 9.766], [-5.841, 6.933, 9.794], [-1.961, 6.863, 9.887], [0.006, 5.405, 10.048], [-4.308, 4.309, 11.39], [-0.895, 3.35, 11.648], [-3.198, 2.315, 11.868], [-3.874, 10.496, 12.051], [-5.543, 7.056, 12.223], [0.979, 5.102, 12.284], [-2.46, 7.01, 12.272], [-2.656, 4.701, 13.296], [-5.674, 4.868, 13.362], [2.486, 6.587, 13.359], [-4.02, 8.439, 13.414], [0.875, 3.034, 13.443], [-0.469, 6.644, 13.493], [-7.153, 6.425, 13.724], [-4.104, 6.295, 13.754], [2.39, 4.495, 13.808], [-0.607, 4.54, 13.818], [-1.866, 8.306, 13.84], [-2.889, 2.626, 13.915], [-6.405, 5.596, 15.235], [2.414, 5.648, 15.26], [-4.123, 7.469, 15.264], [-2.823, 3.793, 15.262], [0.122, 3.718, 15.285], [-1.153, 7.433, 15.3], [0.069, 1.568, 15.818], [-2.527, 8.976, 15.825], [-4.222, 5.429, 15.814], [2.306, 3.584, 15.821], [-1.27, 5.257, 15.825], [1.009, 7.276, 15.867], [-5.632, 6.962, 16.244], [-3.967, 10.583, 16.26], [0.897, 5.114, 16.269], [-2.666, 6.898, 16.279], [-4.317, 3.273, 16.291], [-1.361, 3.186, 16.284], [-0.044, 0.621, 17.747], [-1.352, 4.321, 17.761], [-2.655, 8.023, 17.756], [1.616, 4.248, 17.749], [0.317, 7.942, 17.772], [-4.913, 6.088, 17.737], [-4.076, 9.647, 18.251], [-1.449, 2.254, 18.261], [-2.767, 5.95, 18.254], [-6.304, 7.627, 18.238], [0.219, 5.777, 18.256], [-4.994, 3.934, 18.27], [2.365, 5.636, 18.732], [-2.85, 3.786, 18.749], [-4.164, 7.48, 18.728], [-6.42, 5.558, 18.726], [0.116, 3.708, 18.738], [-1.192, 7.406, 18.742], [-6.426, 6.685, 20.201], [0.106, 4.834, 20.212], [-1.187, 8.542, 20.222], [3.076, 4.759, 20.204], [-2.142, 2.912, 20.223], [-3.45, 6.613, 20.208], [-2.62, 10.158, 20.689], [-0.008, 2.768, 20.698], [-1.301, 6.469, 20.696], [-4.853, 8.145, 20.685], [1.671, 6.288, 20.687], [-3.531, 4.447, 20.709], [-0.094, 0.603, 21.176], [-1.392, 4.311, 21.211], [-2.698, 7.997, 21.195], [-4.955, 6.073, 21.176], [1.57, 4.23, 21.191], [0.272, 7.92, 21.213]]}}], "notes_on_the_results": {"notes": ["at hole barriers under 0.13 eV the Fermi level is inside r²SCAN's own valence band, whose holes may hold the barrier up", "the search could add or remove atoms at the chemical potentials given, as if from a reservoir, and the interface energy includes what that gained; had the two crystals been their only source, with pure elements left over, the same cells would give 1.39 J/m², or less if those elements reacted in turn"]}, "run_times": ["structure search with the learned potential PET-MAD, 5 runs (112 to 190 atoms): 795 to 1,428 s each on 16 vCPUs (AMD EPYC).", "r²SCAN relaxation in our DFT code, 2 runs (116 to 176 atoms): 155 to 196 s each on 16 vCPUs (AMD EPYC).", "r²SCAN single point in our DFT code (116 atoms): 184 s on 16 vCPUs (AMD EPYC).", "r²SCAN single point in our DFT code (176 atoms): 154 s on 16 vCPUs (AMD EPYC)."]}